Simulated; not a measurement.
{"formula": "C20H12F4N2", "space_group": "P2_1/c", "property": "orbital make-up of the electronic states", "method": {"name": "r²SCAN+rVV10, with Löwdin's projections of the states", "program": "our DFT code", "known_error": "In our tests on 61 crystals, our DFT code and VASP agreed within 0.05 eV on a centre and 1 point on a share nine times in ten, but another choice of orbitals often changes a share by 10 to 60% of itself, and typically moves a centre by 0.1 eV, or by 0.3 for an early metal's d and 0.7 for a metal's p."}, "notes": ["Our DFT code projects the states on free atoms' orbitals, made orthogonal by Löwdin's method, and our own script averages over energy, so counts and shares are approximate.", "A shell's centre is the mean energy of the middle 80% of its filled states, over all its element's atoms, and its marks are the means around their 10% and 90% points. Its count includes its share of the bonds, so a formally empty shell has one too.", "Energies are from the valence-band top, and states are counted down to −12 eV. A shell may have gaps between its marks, so its centre is a mean and needn't be a level. Weight in a distant band can pull a mark far out, and the centre too.", "The shares of the highest filled and the lowest empty state are means over any states that are degenerate with them. Those within 0.3 eV can differ, since a flatter band nearby can outweigh that state.", "The rest of the states lies in shells that aren't named, such as most elements' outer s, or in no orbital, as between the atoms.", "The remaining notes are on the crystal's structure and ground state.", "In a crystal of molecules, the gap in r²SCAN+rVV10 was typically 35 to 45% narrower than by G₀W₀ in our tests."], "caution": "Some of these results are doubtful; see the notes after them.", "structure": {"cell": {"a": 4.541, "b": 14.738, "c": 11.441, "beta": 109.04}, "sites": [["C", "4e", 0.0238, 0.0181, 0.1216], ["C", "4e", 0.077, 0.1902, 0.4222], ["C", "4e", 0.098, 0.6099, 0.93], ["C", "4e", 0.1096, 0.6253, 0.0508], ["C", "4e", 0.1036, 0.1596, 0.6654], ["C", "4e", 0.1808, 0.5692, 0.4743], ["C", "4e", 0.2028, 0.5503, 0.5969], ["C", "4e", 0.2793, 0.2423, 0.517], ["C", "4e", 0.2912, 0.2254, 0.6394], ["C", "4e", 0.3644, 0.6391, 0.4416], ["H", "4e", 0.0405, 0.0328, 0.2165], ["H", "4e", 0.0671, 0.2014, 0.3275], ["H", "4e", 0.1158, 0.1461, 0.7601], ["H", "4e", 0.3612, 0.5893, 0.6713], ["H", "4e", 0.3372, 0.6419, 0.3431], ["H", "4e", 0.4479, 0.2375, 0.2166], ["N", "4e", 0.4527, 0.1925, 0.9789], ["F", "4e", 0.2836, 0.5469, 0.9066], ["F", "4e", 0.3073, 0.5764, 0.1423]], "relaxed_in": "r²SCAN+rVV10", "starting_structure": "a measured one from the Crystallography Open Database"}, "values": {"filled_shells": {"C 2p": {"electrons_per_atom": 2.7, "centre_eV": -5.28, "lower_mark_eV": -9.9, "upper_mark_eV": -1.2}, "H 1s": {"electrons_per_atom": 0.7, "centre_eV": -6.24, "lower_mark_eV": -10.2, "upper_mark_eV": -3.1}, "N 2p": {"electrons_per_atom": 3.5, "centre_eV": -3.66, "lower_mark_eV": -9.0, "upper_mark_eV": -1.0}, "F 2p": {"electrons_per_atom": 5.2, "centre_eV": -6.46, "lower_mark_eV": -9.6, "upper_mark_eV": -3.6}}, "shares_within_0.3_eV_of_the_valence_band_top_percent": {"C 2p": 78, "N 2p": 16, "F 2p": 5, "the rest": 1}, "shares_within_0.3_eV_of_the_conduction_band_bottom_percent": {"C 2p": 74, "N 2p": 22, "F 2p": 1, "the rest": 3}, "shares_of_the_highest_filled_state_percent": {"C 2p": 78, "N 2p": 17, "F 2p": 4, "the rest": 1}, "shares_of_the_lowest_empty_state_percent": {"C 2p": 75, "N 2p": 20, "F 2p": 1, "the rest": 3}}, "ground_state": {"method": "r²SCAN+rVV10", "program": "our DFT code", "energy_above_hull_meV_per_atom": 339, "magnetic_order": "none"}, "notes_on_the_results": {"notes": ["What a shell has below the lowest energy that is counted, as in the 2s bands of N, O and F, is left out, so its count can be short. That limit may run through a band here, so the marks and centres of H 1s may depend on it."]}, "run_times": {"this_property": ["Our DFT code, r²SCAN+rVV10 single point with density of states (76 atoms, 54 k-points, 240-point k-mesh for the density of states): 82 s on 16 vCPUs (AMD EPYC)."]}}